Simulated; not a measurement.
{"defect": "N in place of O", "place": "4.8 Å into the amorphous Al₂SiO₅ from interface 1, the Ga face, (0001), of GaN under Al₂SiO₅", "stack": "Al₂SiO₅ on GaN(0001)", "series": ["N on the O site of amorphous Al₂SiO₅ in a stack of Al₂SiO₅ on GaN(0001), by its depth at interface 1, the Ga face, (0001), of GaN under Al₂SiO₅"], "model": "The clean cell has 275 atoms and is 11.5 × 11.5 Å in the plane. It repeats 13 Å of GaN and 11 Å of amorphous Al₂SiO₅, with no vacuum. The cell is a periodic stack of 13 Å of GaN(0001), at its own r²SCAN lattice in the plane, and 11 Å of amorphous Al₂SiO₅, of about 2.8 g/cm³. The channel's two faces have 14 Ga–O, 7 N–Al, 5 N–Si, 3 N–H and 1 Ga–H bonds. The film has just enough oxygen to close every shell. The learned potentials NEP89 and PET-MAD melted the film and cooled it over about 110 ps, with restraints that kept the faces' chosen bonds, the layers and a small dipole, and kept it from crystallising. It was chosen from several such quenches for a clean gap and a weak field in the channel, in r²SCAN. r²SCAN made and undid 12 defects in it, to let it settle, and relaxed its atoms and its period. A real interface has many local structures, and this is only one model.", "method": "Plane-wave PAW DFT in our DFT code, with waves that fade out about a cutoff of 510 eV and end at 561, the one k-point (¼, ¼, ¼) and 0.01 eV of Gaussian smearing. The meta-GGA r²SCAN and the screened hybrid HSE06 each relaxed all the atoms, at a fixed lattice. The learned potential PET-MAD, which knows no charge, relaxed 50 starts near this site and proposed 12 forms. Rough neutral single points, and then the relaxed states' orbitals, suggested which charges could be stable with the Fermi level between about -0.9 and 4.8 eV on HSE06's scale below. No charge past ±4 was tried, nor past ±2 in a cell that differs from the clean one only by an O atom or an added H. This case is an exception, as its search went on to +5. r²SCAN relaxed the likeliest forms, and some that were built by rule, with the charge +5, +4, +3, +2, +1, 0 or −1. In each charge that it held, it also relaxed any new form among the lowest two that another learned potential found from those forms and 32 or more distortions. That search had two rounds, whose starts and forms are counted together, repeats included. The second had more and other distortions, and handed up to twice as many forms to r²SCAN. There were also starts with the guest bonded to nearby O atoms, as nitrite, sulfite or selenite, and with any H of its own as a proton beside it. In the end, in the model of the images, one Gaussian and its dipole were replaced, unless that gave a lower energy, by three Gaussian charges of either sign, at the defect's centre and 4 Å above and below it, which add up to its own and are fitted to the far atoms' potential. The forms were then ranked again. HSE06 relaxed the lowest of them and further starts, with the charge +5, +4, +3, +2, +1, 0 or −1. Each charge's lowest state was then solved again, in every functional, with a free spin and a search for lower electronic states. A charge counts only if it stays at the defect. Its periodic images are removed by this study's own solution of Komsa and Pasquarello's model, with a Gaussian charge and a fitted dipole between layers of calculated permittivity, lined up at the far atoms. As a check, HSE06 relaxed each state again in a cell of twice the area, without that search. A layer's band edges are calculated apart, in the same functional on a k-mesh, and lined up by the potential at its inner atoms. They are the bulk material's, and lack a thin layer's confinement, though a monolayer's are those of the lone sheet. A crystal's have r²SCAN's shift from spin–orbit coupling, which nothing else has, and a glass's lie in the tails of its bands. No energy has vibrations or temperature.", "known_errors": "Against 10 measured levels of dangling bonds at Si and SiC under SiO₂, HSE06 was 0.58 eV off on average (28% of the gap). That failed our check, as it did no better between like cases than predicting no change. On Si its +1/0 levels were on average 0.31 eV too low (28%), and its 0/−1 levels 0.13 eV too high (12%). On SiC those of a C adatom over a second-layer C, which may not be the measured centre, were 2.01 eV too high (62%). On the hollow site, which was tried afterwards, its +1/0 level was 0.43 eV too low (13%), and its 0/−1 level 0.92 eV too high (28%). Against 46 measured levels of main-group defects in bulk crystals, placed in the middle of such stacks' channels, HSE06 gave a value for 43, and was 0.13 eV off on average (7% of the gap). That missed our marks, but beat predicting no change between like cases. Against 24 measured levels of transition metals placed likewise, HSE06 was 0.18 eV off on average (13% of the gap). That passed our check. Against 9 measured levels in insulators, which are less surely assigned, HSE06 gave a value for 7, and was 0.54 eV off on average (8% of the insulator's calculated gap), mostly too low. That missed our marks, but beat predicting no change between like cases. Against 36 measured valence offsets at insulators, HSE06 was 0.73 eV off on average (36% of their size), mostly too low. That missed our marks, but beat predicting no change between like cases. HSE06's isotropic hyperfine couplings were a median of 22% from 9 measured ones. That missed our marks, but beat predicting no change between like cases. A 4×4 k-mesh moved r²SCAN's formation energies of seven defects by up to 0.03 eV (about 1%) in a stack on Si that is 12 Å wide, and a Si vacancy's by 0.18 eV (about 5%) in one of 11 Å. The search for forms had one round unless the method says two, and it can miss a lower one, above all in a glass. After one round, a harder search put some charge over 0.1 eV lower in r²SCAN in 18 of 70 random defects, by 0.55 eV on average (19% of those formation energies) and up to 1.3. After two, a third round did so in 8 of 50 others, by 0.47 eV on average (23% of those formation energies) and up to 1.0. A state with fewer than two unpaired electrons had our DFT code's light search for lower electronic states, and its standard one lowered none of 180 such states. In 139 defects, VASP's r²SCAN levels on the same structures differed by 0.02 eV on average (0.8% of the first layer's HSE06 gap).", "notes": ["In HSE06 these atoms have left their sites in the clean stack, by up to 1.8 Å: in charge +5, +4, +3, +2 and +1, Al208 and O216; in charge 0 and −1, Al174. The energies and levels of such a charge include that rearrangement.", "In charge +1 the atoms ended in different forms in HSE06 and r²SCAN, so part of their difference is one of structure.", "In HSE06's charge +5, +4, +2 and +1 the stack has rebonded well beyond the defect, and an atom over 5 Å away has moved by over 1 Å. Its energy and levels include that rearrangement.", "In HSE06's charge +5 and +4 the defect's rebonding has left Si275 short of a bond, about 4 Å away and 0.9 Å into the amorphous Al₂SiO₅ from interface 2, the N face, (000-1), of GaN under Al₂SiO₅. A carrier on such an atom counts as staying at the defect, but the place given doesn't follow it there.", "In HSE06's charge +5, +4 and +2 the atoms that have moved or rebonded reach nearly or right across the cell, so that form may need its own periodic images. ", "The defect may have further levels in its own layer's wider gap, since a charge whose orbital lies in the bands of GaN can't be kept on it here.", "A level within about 1 eV of an edge of amorphous Al₂SiO₅ may be that of a carrier which the glass traps by itself, beside the defect.", "In charge +5 it lies 4.8 Å into the amorphous Al₂SiO₅ from interface 2, the N face, (000-1), of GaN under Al₂SiO₅.", "In charge +4 it lies 4.8 Å into the amorphous Al₂SiO₅ from interface 2, the N face, (000-1), of GaN under Al₂SiO₅.", "At a level outside the gap of GaN, one of the two charges would in time give its carrier to those bands. It stays at the defect here, since this thin cell's gap is wider or its own atoms hold it.", "In the cell of twice the area, the stack rearranged far from the defect in charge +3 and +1, so that gives no check."], "conventions": "Edges, levels and orbitals count from each functional's own valence edge of GaN, where that layer comes nearest to the defect. A formation energy has the Fermi level there, and exchanges atoms with N₂ molecules and O₂ molecules. Atoms keep their numbers in the clean stack. The near atoms' places count from the defect's centre, with z across the layers. Each is at its periodic image nearest that, so a bond may cross the cell's edge. An IAO charge is an atom's charge in our DFT code's intrinsic atomic orbitals. A distortion includes any shift of whole layers against each other, which so small a cell can exaggerate.", "the_site_in_the_clean_stack_in_HSE06": {"atoms": [{"atom": "O248", "bonds_angstrom": ["Si 1.665", "Al 1.892", "Al 1.926"], "bond_angles_degrees": [113.6, 117.2, 126.2], "iao_charge": -0.87}]}, "band_edges_eV": {"HSE06": {"GaN": {"valence": 0.0, "conduction": 3.21}, "amorphous Al₂SiO₅": {"valence": -0.86, "conduction": 4.86}}, "HISS": {"GaN": {"valence": 0.0, "conduction": 4.06}, "amorphous Al₂SiO₅": {"valence": -1.09, "conduction": 5.67}}, "TASK": {"GaN": {"valence": 0.0, "conduction": 3.11}, "amorphous Al₂SiO₅": {"valence": -0.69, "conduction": 5.83}}, "r²SCAN": {"GaN": {"valence": 0.0, "conduction": 2.36}, "amorphous Al₂SiO₅": {"valence": -0.58, "conduction": 4.04}}, "G₀W₀ from HSE06, in the bulk crystal, on HSE06's scale, with no like correction to the defect's levels": {"known_error": "G₀W₀'s edges aren't shown to be better than the hybrids'. It has no vertex terms or vibrations, its gap of Si is 1.41 eV, or 26% over the 1.12 measured at room temperature, and a start from r²SCAN made seven crystals' gaps 6 to 15% narrower.", "GaN": {"valence": -0.8, "conduction": 3.11}}}, "lowest held charges as the Fermi level rises through the gap of GaN": {"HSE06": ["+3", "+2", "0", "−1"], "HISS": ["+3", "+2", "0", "−1"], "TASK": ["+3", "+2", "0", "−1"], "r²SCAN": ["+2", "0", "−1"]}, "charge_transition_levels": [{"charges": "+5/+4", "eV": {"HSE06": -0.41, "HISS": -0.12, "TASK": -1.11, "r²SCAN": -0.96}, "against GaN": {"under the valence edge": ["HSE06", "HISS", "TASK", "r²SCAN"]}, "in_HSE06": {"both_charges_can_be_the_lowest": true, "note": "The two charges differ in their bonds, so the distortion and any relaxation energy include that rebonding, which may have a barrier.", "from the edges of GaN, eV": {"over_valence": -0.41, "under_conduction": 3.62}, "from the edges of amorphous Al₂SiO₅, eV": {"over_valence": 0.45, "under_conduction": 5.27}, "at the fixed atoms of charge +5": {"vertical_level_eV": 1.68, "relaxation_energy_eV": 2.08}}}, {"charges": "+4/+3", "eV": {"HSE06": -0.22, "HISS": -0.02, "TASK": -1.14, "r²SCAN": -0.88}, "against GaN": {"under the valence edge": ["HSE06", "HISS", "TASK", "r²SCAN"]}, "in_HSE06": {"both_charges_can_be_the_lowest": true, "note": "The two charges differ in their bonds, so the distortion and any relaxation energy include that rebonding, which may have a barrier.", "from the edges of GaN, eV": {"over_valence": -0.22, "under_conduction": 3.43}, "from the edges of amorphous Al₂SiO₅, eV": {"over_valence": 0.63, "under_conduction": 5.08}, "at the fixed atoms of charge +4": {"vertical_level_eV": 2.98, "relaxation_energy_eV": 3.2}}}, {"charges": "+3/+2", "eV": {"HSE06": 0.23, "HISS": 0.53, "r²SCAN": -0.27}, "against GaN": {"in the gap": ["HSE06", "HISS", "TASK"], "under the valence edge": ["r²SCAN"]}, "in_HSE06": {"both_charges_can_be_the_lowest": true, "note": "The two charges differ in their bonds, so the distortion and any relaxation energy include that rebonding, which may have a barrier.", "from the edges of GaN, eV": {"over_valence": 0.23, "under_conduction": 2.98}, "from the edges of amorphous Al₂SiO₅, eV": {"over_valence": 1.08, "under_conduction": 4.63}, "at the fixed atoms of charge +3": {"vertical_level_eV": 3.29, "relaxation_energy_eV": 3.07}}}, {"charges": "+2/+1", "eV": {"HSE06": 2.35, "HISS": 2.66, "TASK": 2.0, "r²SCAN": 1.9}, "against GaN": {"in the gap": ["HSE06", "HISS", "TASK", "r²SCAN"]}, "in_HSE06": {"both_charges_can_be_the_lowest": false, "note": "The two charges differ in their bonds, so the distortion and any relaxation energy include that rebonding, which may have a barrier.", "from the edges of GaN, eV": {"over_valence": 2.35, "under_conduction": 0.86}, "from the edges of amorphous Al₂SiO₅, eV": {"over_valence": 3.2, "under_conduction": 2.51}, "at the fixed atoms of charge +2": {"vertical_level_eV": 3.79, "relaxation_energy_eV": 1.44}, "at the fixed atoms of charge +1": {"vertical_level_eV": 0.83, "relaxation_energy_eV": 1.51}}}, {"charges": "+2/0", "eV": {"HSE06": 1.43, "HISS": 1.72, "TASK": 0.71, "r²SCAN": 0.77}, "against GaN": {"in the gap": ["HSE06", "HISS", "TASK", "r²SCAN"]}, "in_HSE06": {"both_charges_can_be_the_lowest": true, "note": "The two charges differ in their bonds, so the distortion and any relaxation energy include that rebonding, which may have a barrier.", "from the edges of GaN, eV": {"over_valence": 1.43, "under_conduction": 1.78}, "from the edges of amorphous Al₂SiO₅, eV": {"over_valence": 2.28, "under_conduction": 3.43}}}, {"charges": "+1/0", "eV": {"HSE06": 0.51, "HISS": 0.79, "TASK": -0.57, "r²SCAN": -0.36}, "against GaN": {"in the gap": ["HSE06", "HISS"], "under the valence edge": ["TASK", "r²SCAN"]}, "in_HSE06": {"both_charges_can_be_the_lowest": false, "note": "The two charges differ in their bonds, so the distortion and any relaxation energy include that rebonding, which may have a barrier.", "from the edges of GaN, eV": {"over_valence": 0.51, "under_conduction": 2.7}, "from the edges of amorphous Al₂SiO₅, eV": {"over_valence": 1.37, "under_conduction": 4.35}}}, {"charges": "0/−1", "eV": {"HSE06": 1.62, "HISS": 2.06, "TASK": 1.13, "r²SCAN": 1.12}, "against GaN": {"in the gap": ["HSE06", "HISS", "TASK", "r²SCAN"]}, "in_HSE06": {"both_charges_can_be_the_lowest": true, "mass_weighted_distortion_angstrom_root_u": 2.3, "from the edges of GaN, eV": {"over_valence": 1.62, "under_conduction": 1.59}, "from the edges of amorphous Al₂SiO₅, eV": {"over_valence": 2.48, "under_conduction": 3.24}, "at the fixed atoms of charge 0": {"vertical_level_eV": 2.99, "relaxation_energy_eV": 1.37}, "at the fixed atoms of charge −1": {"vertical_level_eV": 0.26, "relaxation_energy_eV": 1.36}, "eV in a cell of twice the area": 1.62}}], "U = E(q+1) + E(q−1) − 2E(q), in eV, by q": {"+4": {"HISS": 0.1, "TASK": -0.03, "r²SCAN": 0.08}, "+3": {"HSE06": 0.45, "HISS": 0.55, "TASK": 1.33, "r²SCAN": 0.61}, "+2": {"HSE06": 2.12, "HISS": 2.12, "TASK": 1.81, "r²SCAN": 2.17}, "+1": {"HSE06": -1.84, "HISS": -1.87, "TASK": -2.57, "r²SCAN": -2.26}, "0": {"HSE06": 1.11, "HISS": 1.27, "TASK": 1.7, "r²SCAN": 1.48}}, "charge_states": [{"charge": "+5", "formation_energy_eV": {"HSE06": 2.09, "HISS": 0.83, "r²SCAN": 5.16}, "in_HSE06": {"net_spin_moment_mu_B": 0, "atoms": [{"atom": "N276", "bonds_angstrom": {"O216": 1.198, "O274": 1.251, "Si199": 1.922}, "bond_angles_degrees": [109.0, 117.8, 131.7], "iao_charge": 0.37}, {"atom": "Al177", "bonds_angstrom": {"O242": 1.733, "O273": 1.751, "O264": 1.832, "N8": 1.901}, "bond_angles_degrees": [89.1, 98.4, 103.4, 106.6, 119.6, 135.9], "iao_charge": 1.29, "iao_charge_in_the_clean_stack": 1.27}, {"atom": "O190", "bonds_angstrom": {"Si209": 1.604, "Al208": 1.7}, "bond_angles_degrees": [131.4], "iao_charge": -0.91, "iao_charge_in_the_clean_stack": -0.88}, {"atom": "Al178", "bonds_angstrom": {"O218": 1.729, "O185": 1.789, "O219": 1.814, "O241": 1.862}, "bond_angles_degrees": [85.8, 101.9, 105.6, 106.4, 116.6, 132.3], "iao_charge": 1.43, "iao_charge_in_the_clean_stack": 1.35}, {"atom": "O216", "bonds_angstrom": {"N276": 1.198, "Al222": 2.158}, "bond_angles_degrees": [138.1], "iao_charge": -0.22, "iao_charge_in_the_clean_stack": -0.91}, {"atom": "O183", "bonds_angstrom": {"Si173": 1.593, "Al232": 1.717}, "bond_angles_degrees": [134.9], "iao_charge": -0.93, "iao_charge_in_the_clean_stack": -0.9}, {"atom": "Al234", "bonds_angstrom": {"O202": 1.746, "O263": 1.756, "O187": 1.817, "O240": 1.836}, "bond_angles_degrees": [87.9, 106.6, 108.3, 111.0, 114.4, 122.6], "iao_charge": 1.4, "iao_charge_in_the_clean_stack": 1.37}, {"atom": "Al184", "bonds_angstrom": {"O207": 1.794, "N10": 1.831, "O188": 1.836, "O191": 1.932}, "bond_angles_degrees": [98.8, 105.2, 108.6, 108.6, 109.8, 124.5], "iao_charge": 1.27, "iao_charge_in_the_clean_stack": 1.26}], "new_bonds_angstrom": {"Al174–O251": 2.2, "O182–Al222": 1.89, "O196–Al243": 1.93, "Si199–N276": 1.92, "Al208–O227": 1.71, "Al208–O264": 1.91, "O216–N276": 1.2, "O217–Al222": 1.86, "Al232–O270": 2.0, "Al243–O247": 1.95, "O244–Al271": 1.97, "O245–Al265": 2.12, "O274–N276": 1.25}, "broken_bonds_angstrom": {"Al177–O190": 2.42, "Al178–O216": 3.58, "O183–Al234": 2.83, "Al184–O251": 2.51, "Al208–O216": 4.21, "Al208–O274": 3.26, "Al212–O247": 2.51, "O227–Al243": 3.57, "O274–Si275": 3.03}, "largest_move_of_a_host_atom_angstrom": {"within 5 Å": 1.78, "beyond": 1.45}, "localised_orbitals": [{"eV": 0.67, "spin": "both", "filling": 0.0, "share_on_the_near_atoms": 0.98, "largest_shares": {"N276": 0.43, "O216": 0.28}}], "included_correction_for_periodic_images_eV": 3.98, "near_atoms_angstrom": {"N276": [0.15, 0.44, 1.13], "O216": [-1.04, 0.5, 0.99], "Si199": [1.6, 1.1, 0.06], "O197": [1.38, 1.03, -1.46], "O274": [0.58, 0.14, 2.27], "O214": [1.07, -1.76, -1.54], "Al222": [-2.46, 0.46, -0.63], "O217": [-1.65, -0.62, -1.91], "O266": [2.61, -0.04, 0.65], "O202": [-0.45, -2.34, 1.25], "O267": [-1.44, 1.78, -1.56], "Al271": [0.49, -2.88, -0.31], "O225": [1.68, 2.36, 1.01], "O263": [-2.93, -1.06, 0.32], "Al234": [-2.06, -2.56, 0.6], "O240": [-1.27, -3.03, -0.99], "O219": [-3.22, 1.89, 0.37], "Al178": [-2.61, 3.56, 0.01], "Al208": [1.84, 3.13, 2.6], "Al232": [-4.66, -1.19, -0.42], "O241": [-1.43, 4.68, 0.91], "O191": [2.41, 0.48, 4.38], "O185": [-2.5, 4.02, -1.71], "O190": [0.61, 4.3, 2.58], "O187": [-2.85, -4.04, 1.3], "O264": [1.27, 2.73, 4.38], "Si209": [0.09, 5.26, 1.4], "O183": [-4.79, -2.86, -0.03], "O218": [-3.86, 4.55, 0.7], "Si173": [-4.55, -3.73, 1.28], "Al177": [0.4, 4.23, 4.99], "Al184": [4.23, 0.32, 5.01], "O273": [-1.18, 4.95, 4.75], "O188": [5.47, -0.84, 4.3], "O207": [5.02, 1.87, 4.57], "O242": [1.56, -5.68, 4.75], "N8": [0.31, 3.96, 6.86], "N10": [4.21, 0.17, 6.83]}}, "higher_forms_without_the_electronic_search": {"r²SCAN": [{"eV_higher": 0.56, "net_spin_moment_mu_B": 0, "new_bonds_angstrom": {"Al174–O251": 2.16, "O182–Al222": 1.86, "O196–Al243": 1.87, "Si199–N276": 1.92, "O200–Al223": 1.77, "O202–N276": 1.28, "Al208–O227": 1.77, "Al208–O264": 2.17, "O216–N276": 1.22, "O217–Al222": 1.95, "O228–Al234": 2.05, "Al232–O270": 1.87, "Al243–O247": 1.82, "O251–Al253": 2.26}, "broken_bonds_angstrom": {"Al177–O190": 2.3, "Al178–O216": 3.08, "Al184–O251": 2.66, "O200–Al243": 2.92, "O202–Al223": 3.84, "O202–Al234": 3.31, "Al208–O216": 3.51, "Al212–O247": 2.42, "Al220–O236": 2.84, "Al223–O233": 2.62, "O227–Al243": 3.65, "Al230–O266": 2.56, "O274–Si275": 2.66}}]}}, {"charge": "+4", "formation_energy_eV": {"HSE06": 1.69, "HISS": 0.71, "r²SCAN": 4.2}, "in_HSE06": {"net_spin_moment_mu_B": 1, "atoms": [{"atom": "N276", "bonds_angstrom": {"O216": 1.235, "O274": 1.473, "Si199": 1.818}, "bond_angles_degrees": [97.9, 115.2, 138.1], "iao_charge": 0.09}, {"atom": "O216", "bonds_angstrom": {"N276": 1.235, "Al222": 2.207}, "bond_angles_degrees": [130.3], "iao_charge": -0.28, "iao_charge_in_the_clean_stack": -0.91}, {"atom": "Al177", "bonds_angstrom": {"O242": 1.742, "O273": 1.758, "O264": 1.778, "N8": 1.92}, "bond_angles_degrees": [88.0, 96.9, 102.2, 106.5, 123.3, 135.4], "iao_charge": 1.29, "iao_charge_in_the_clean_stack": 1.27}, {"atom": "O190", "bonds_angstrom": {"Si209": 1.605, "Al208": 1.723}, "bond_angles_degrees": [133.0], "iao_charge": -0.9, "iao_charge_in_the_clean_stack": -0.88}, {"atom": "Al178", "bonds_angstrom": {"O218": 1.729, "O185": 1.796, "O219": 1.809, "O241": 1.863}, "bond_angles_degrees": [85.5, 101.6, 104.7, 107.2, 115.9, 134.0], "iao_charge": 1.43, "iao_charge_in_the_clean_stack": 1.35}, {"atom": "O183", "bonds_angstrom": {"Si173": 1.596, "Al232": 1.719}, "bond_angles_degrees": [133.8], "iao_charge": -0.93, "iao_charge_in_the_clean_stack": -0.9}, {"atom": "Al234", "bonds_angstrom": {"O202": 1.74, "O263": 1.755, "O187": 1.823, "O240": 1.842}, "bond_angles_degrees": [87.6, 107.2, 108.4, 110.3, 114.0, 123.2], "iao_charge": 1.41, "iao_charge_in_the_clean_stack": 1.37}, {"atom": "Al208", "bonds_angstrom": {"O190": 1.723, "O227": 1.745, "O225": 1.82, "O274": 1.972, "O264": 2.105}, "iao_charge": 1.33, "iao_charge_in_the_clean_stack": 1.37}], "new_bonds_angstrom": {"O182–Al222": 1.94, "O196–Al243": 1.94, "Si199–N276": 1.82, "Al208–O227": 1.74, "Al208–O264": 2.1, "O216–N276": 1.24, "O217–Al222": 1.89, "Al232–O270": 2.03, "Al243–O247": 1.98, "O244–Al271": 2.01, "O245–Al265": 2.09, "O274–N276": 1.47}, "broken_bonds_angstrom": {"Al177–O190": 2.48, "Al178–O216": 3.41, "O183–Al234": 2.78, "Al208–O216": 3.59, "Al212–O247": 2.5, "O227–Al243": 3.69, "O274–Si275": 2.74}, "largest_move_of_a_host_atom_angstrom": {"within 5 Å": 1.49, "beyond": 1.41}, "hirshfeld_spins": {"N276": 0.45, "O216": 0.4}, "hyperfine_couplings_MHz": [{"atom": "O216", "isotope": "O-17", "isotropic": -43.8, "principal_values": [-193.6, 29.2, 33.1]}, {"atom": "N276", "isotope": "N-14", "isotropic": 43.0, "principal_values": [11.6, 12.6, 104.9]}, {"atom": "Al208", "isotope": "Al-27", "isotropic": 19.9, "principal_values": [18.0, 18.3, 23.5]}, {"atom": "O274", "isotope": "O-17", "isotropic": -6.0, "principal_values": [-22.1, -0.2, 4.2]}], "localised_orbitals": [{"eV": -1.51, "spin": "up", "filling": 1.0, "share_on_the_near_atoms": 0.95, "largest_shares": {"N276": 0.41, "O216": 0.34, "O274": 0.07}}, {"eV": 2.18, "spin": "down", "filling": 0.0, "share_on_the_near_atoms": 0.97, "largest_shares": {"N276": 0.44, "O216": 0.37}}], "included_correction_for_periodic_images_eV": 2.57, "near_atoms_angstrom": {"N276": [0.28, 0.72, 1.08], "O216": [-0.95, 0.8, 1.08], "Si199": [1.66, 1.18, -0.01], "O197": [1.43, 0.96, -1.52], "Al222": [-2.41, 0.48, -0.55], "O217": [-1.64, -0.63, -1.88], "O214": [1.07, -1.78, -1.56], "O266": [2.63, 0.01, 0.68], "O202": [-0.45, -2.37, 1.27], "O274": [0.93, 1.01, 2.37], "O267": [-1.42, 1.77, -1.55], "Al271": [0.49, -2.86, -0.3], "O263": [-2.9, -1.04, 0.37], "O225": [1.98, 2.6, 0.63], "Al234": [-2.06, -2.55, 0.63], "O240": [-1.28, -3.03, -0.97], "O219": [-3.26, 1.91, 0.39], "Al208": [1.69, 2.83, 2.41], "Al178": [-2.64, 3.57, 0.03], "Al232": [-4.64, -1.17, -0.39], "O190": [0.57, 4.14, 2.5], "O185": [-2.5, 4.0, -1.7], "O241": [-1.46, 4.72, 0.9], "O187": [-2.85, -4.03, 1.34], "O227": [3.38, 2.97, 2.82], "O264": [1.21, 2.69, 4.46], "Si209": [0.08, 5.23, 1.43], "O183": [-4.74, -2.85, -0.03], "Si173": [-4.55, -3.71, 1.3], "O218": [-3.88, 4.56, 0.71], "Al177": [0.42, 4.2, 4.98], "O273": [-1.16, 4.93, 4.75], "O242": [1.55, -5.69, 4.71], "N8": [0.3, 3.97, 6.88]}}}, {"charge": "+3", "formation_energy_eV": {"HSE06": 1.46, "HISS": 0.69, "r²SCAN": 3.32}, "in_HSE06": {"net_spin_moment_mu_B": 2, "atoms": [{"atom": "N276", "bonds_angstrom": {"O216": 1.219, "Si199": 1.797}, "bond_angles_degrees": [131.1], "iao_charge": -0.1}, {"atom": "O216", "bonds_angstrom": {"N276": 1.219, "Al222": 1.973}, "bond_angles_degrees": [116.7], "iao_charge": -0.21, "iao_charge_in_the_clean_stack": -0.91}, {"atom": "Al178", "bonds_angstrom": {"O218": 1.73, "O185": 1.808, "O219": 1.813, "O241": 1.876}, "bond_angles_degrees": [85.6, 101.8, 106.1, 106.6, 113.9, 134.5], "iao_charge": 1.43, "iao_charge_in_the_clean_stack": 1.35}, {"atom": "O183", "bonds_angstrom": {"Si173": 1.599, "Al232": 1.728}, "bond_angles_degrees": [132.0], "iao_charge": -0.93, "iao_charge_in_the_clean_stack": -0.9}, {"atom": "Al234", "bonds_angstrom": {"O202": 1.739, "O263": 1.748, "O187": 1.813, "O240": 1.841}, "bond_angles_degrees": [87.6, 105.7, 107.9, 109.3, 118.6, 121.9], "iao_charge": 1.4, "iao_charge_in_the_clean_stack": 1.37}, {"atom": "Al184", "bonds_angstrom": {"O191": 1.77, "O207": 1.804, "N10": 1.822, "O188": 1.828}, "bond_angles_degrees": [99.6, 103.5, 109.4, 110.2, 113.4, 120.7], "iao_charge": 1.26, "iao_charge_in_the_clean_stack": 1.26}, {"atom": "O251", "bonds_angstrom": {"Si169": 1.71, "Al230": 1.856, "Al174": 2.155, "Al253": 2.28}, "bond_angles_degrees": [76.6, 93.6, 107.6, 118.7, 121.3, 126.0], "iao_charge": -0.88, "iao_charge_in_the_clean_stack": -0.9}, {"atom": "Al208", "bonds_angstrom": {"O227": 1.782, "O190": 1.783, "O274": 1.785, "O225": 1.806, "O264": 2.087}, "iao_charge": 1.33, "iao_charge_in_the_clean_stack": 1.37}], "new_bonds_angstrom": {"Al174–O251": 2.16, "O182–Al222": 1.91, "O196–Al243": 1.89, "Si199–N276": 1.8, "Al208–O227": 1.78, "Al208–O264": 2.09, "O216–N276": 1.22, "O217–Al222": 1.89, "Al232–O270": 2.01, "O244–Al271": 2.04, "O251–Al253": 2.28}, "broken_bonds_angstrom": {"Al178–O216": 3.36, "O183–Al234": 2.84, "Al184–O251": 2.57, "Al208–O216": 3.87, "O227–Al243": 3.25}, "largest_move_of_a_host_atom_angstrom": {"within 5 Å": 1.59, "beyond": 0.96}, "hirshfeld_spins": {"N276": 1.07, "O216": 0.63}, "hyperfine_couplings_MHz": [{"atom": "O216", "isotope": "O-17", "isotropic": -33.0, "principal_values": [-77.8, -46.8, 25.6]}, {"atom": "N276", "isotope": "N-14", "isotropic": 41.9, "principal_values": [8.1, 51.8, 65.8]}, {"atom": "Si199", "isotope": "Si-29", "isotropic": -35.2, "principal_values": [-45.5, -30.5, -29.5]}, {"atom": "Al222", "isotope": "Al-27", "isotropic": 22.7, "principal_values": [19.9, 20.1, 28.1]}], "localised_orbitals": [{"eV": -1.54, "spin": "up", "filling": 1.0, "share_on_the_near_atoms": 0.75, "largest_shares": {"N276": 0.31, "O216": 0.25, "O225": 0.09}}, {"eV": -1.31, "spin": "up", "filling": 1.0, "share_on_the_near_atoms": 0.7, "largest_shares": {"N276": 0.36, "O216": 0.22}}, {"eV": 2.41, "spin": "down", "filling": 0.0, "share_on_the_near_atoms": 0.97, "largest_shares": {"N276": 0.47, "O216": 0.33}}, {"eV": 2.96, "spin": "down", "filling": 0.0, "share_on_the_near_atoms": 0.97, "largest_shares": {"N276": 0.57, "O216": 0.24}}], "included_correction_for_periodic_images_eV": 1.21, "near_atoms_angstrom": {"N276": [-0.01, 0.2, 0.57], "O216": [-1.11, 0.64, 0.82], "Si199": [1.5, 1.03, 0.06], "O197": [1.6, 0.93, -1.5], "Al222": [-2.48, 0.44, -0.59], "O214": [1.04, -1.83, -1.53], "O217": [-1.68, -0.64, -1.91], "O266": [2.55, -0.02, 0.78], "O267": [-1.4, 1.76, -1.58], "O202": [-0.48, -2.49, 1.28], "Al271": [0.46, -2.91, -0.28], "O225": [1.53, 2.43, 0.78], "O263": [-2.97, -1.11, 0.32], "Al234": [-2.09, -2.59, 0.62], "O274": [1.2, 1.04, 2.99], "O240": [-1.31, -3.04, -0.99], "Al230": [2.43, -0.15, 2.73], "O219": [-3.29, 1.91, 0.34], "Al208": [1.65, 2.71, 2.56], "Al174": [4.32, -0.17, 0.48], "Al178": [-2.6, 3.57, 0.07], "Al232": [-4.71, -1.21, -0.39], "O251": [4.18, 0.43, 2.55], "O190": [0.48, 4.03, 2.81], "O241": [-1.4, 4.66, 1.01], "O185": [-2.45, 4.02, -1.68], "O187": [-2.89, -4.05, 1.33], "O227": [3.41, 2.97, 2.67], "O191": [2.61, 4.65], "O264": [1.48, 2.75, 4.64], "O183": [-4.83, -2.89, -0.04], "Si169": [4.64, 2.03, 2.97], "O218": [-3.83, 4.58, 0.72], "Si173": [-4.59, -3.73, 1.3], "Al253": [5.53, -1.41, 2.62], "Al184": [4.32, 0.26, 5.11], "O207": [5.02, 1.84, 4.58], "O188": [5.53, -0.88, 4.36], "N10": [4.27, 0.18, 6.93]}}, "higher_forms_without_the_electronic_search": {"r²SCAN": [{"eV_higher": 0.13, "net_spin_moment_mu_B": 0, "new_bonds_angstrom": {"Al174–O251": 2.18, "O182–Al222": 1.87, "O196–Al243": 1.88, "Si199–N276": 1.82, "Al208–O227": 1.79, "Al208–O264": 2.04, "O216–N276": 1.23, "O217–Al222": 1.88, "Al232–O270": 2.0, "O251–Al253": 2.25, "Al271–N276": 2.13}, "broken_bonds_angstrom": {"Al178–O216": 3.39, "O183–Al234": 2.89, "Al184–O251": 2.56, "Al208–O216": 3.9, "Al220–O236": 2.74, "O227–Al243": 3.34}}, {"eV_higher": 0.22, "net_spin_moment_mu_B": 0, "new_bonds_angstrom": {"Al174–O251": 2.05, "O182–Al222": 2.01, "O196–Al243": 1.9, "Si199–N276": 1.9, "Al208–O227": 1.78, "Al208–O264": 2.16, "O216–N276": 1.21, "O217–Al222": 1.89, "Al222–N276": 2.13, "Al232–O270": 2.06, "O244–Al271": 1.98}, "broken_bonds_angstrom": {"Al178–O216": 4.52, "O183–Al234": 2.76, "Al184–O251": 2.66, "Al208–O216": 3.72, "O216–Al222": 2.85, "Al220–O236": 2.68, "O227–Al243": 3.13}}, {"eV_higher": 0.38, "net_spin_moment_mu_B": 2, "new_bonds_angstrom": {"Al174–O251": 2.25, "O182–Al222": 1.91, "Si199–N276": 1.79, "Al208–O227": 1.92, "Al208–O264": 2.06, "O216–N276": 1.23, "O217–Al222": 1.89, "Al232–O270": 1.99, "O244–Al271": 1.98}, "broken_bonds_angstrom": {"Al178–O216": 3.31, "O183–Al234": 2.84, "Al184–O251": 2.59, "Al208–O216": 3.78, "Al220–O236": 2.71}}, {"eV_higher": 0.64, "net_spin_moment_mu_B": 0, "new_bonds_angstrom": {"Al174–O251": 2.17, "O182–Al222": 1.9, "O196–Al243": 1.94, "Si199–N276": 1.81, "Al208–O227": 1.77, "Al208–O264": 2.07, "O216–N276": 1.23, "O217–Al222": 1.89, "Al232–O270": 2.03, "Al243–O247": 2.01, "O244–Al271": 2.11, "O245–Al265": 2.1, "O251–Al253": 2.28}, "broken_bonds_angstrom": {"Al177–O190": 2.32, "Al178–O216": 3.18, "O183–Al234": 2.83, "Al184–O251": 2.56, "Al208–O216": 3.82, "Al212–O247": 2.49, "Al220–O236": 2.83, "O227–Al243": 3.59}}, {"eV_higher": 0.78, "net_spin_moment_mu_B": 0, "new_bonds_angstrom": {"Al174–O251": 2.08, "O182–Al222": 1.91, "O196–Al243": 1.89, "Si199–N276": 1.83, "Al208–O227": 1.77, "Al208–O264": 2.1, "O216–N276": 1.23, "O217–Al222": 1.88, "Al232–O270": 2.0, "O244–Al271": 2.07}, "broken_bonds_angstrom": {"Al178–O216": 3.75, "O183–Al234": 2.91, "Al184–O251": 2.61, "Al208–O216": 4.29, "Al220–O236": 2.7, "O227–Al243": 3.28}}, {"eV_higher": 0.94, "net_spin_moment_mu_B": 0, "new_bonds_angstrom": {"Al174–O251": 2.28, "O182–Al222": 1.89, "Si199–N276": 1.81, "Al208–O227": 1.93, "Al208–O264": 2.04, "O216–N276": 1.23, "O217–Al222": 1.89, "Al232–O270": 1.99, "O244–Al271": 2.02}, "broken_bonds_angstrom": {"Al178–O216": 3.14, "O183–Al234": 2.84, "Al184–O251": 2.57, "Al208–O216": 3.72, "Al220–O236": 2.69}}]}}, {"charge": "+2", "formation_energy_eV": {"HSE06": 1.69, "HISS": 1.22, "r²SCAN": 3.05}, "in_HSE06": {"net_spin_moment_mu_B": 1, "atoms": [{"atom": "N276", "bonds_angstrom": {"O216": 1.309, "Si199": 1.76, "Al271": 1.96}, "bond_angles_degrees": [113.8, 118.5, 127.6], "iao_charge": -0.36}, {"atom": "O216", "bonds_angstrom": {"N276": 1.309, "Al222": 1.842}, "bond_angles_degrees": [117.4], "iao_charge": -0.41, "iao_charge_in_the_clean_stack": -0.91}, {"atom": "Al178", "bonds_angstrom": {"O218": 1.744, "O219": 1.812, "O185": 1.814, "O241": 1.874}, "bond_angles_degrees": [85.2, 101.5, 105.8, 105.9, 115.4, 134.1], "iao_charge": 1.43, "iao_charge_in_the_clean_stack": 1.35}, {"atom": "O183", "bonds_angstrom": {"Si173": 1.594, "Al232": 1.73}, "bond_angles_degrees": [131.4], "iao_charge": -0.93, "iao_charge_in_the_clean_stack": -0.9}, {"atom": "Al234", "bonds_angstrom": {"O202": 1.731, "O263": 1.747, "O187": 1.805, "O240": 1.832}, "bond_angles_degrees": [90.4, 100.5, 110.7, 113.3, 116.2, 120.9], "iao_charge": 1.4, "iao_charge_in_the_clean_stack": 1.37}, {"atom": "Al184", "bonds_angstrom": {"O191": 1.763, "O207": 1.806, "O188": 1.826, "N10": 1.83}, "bond_angles_degrees": [101.2, 102.5, 109.0, 109.4, 112.2, 122.4], "iao_charge": 1.26, "iao_charge_in_the_clean_stack": 1.26}, {"atom": "O251", "bonds_angstrom": {"Si169": 1.703, "Al230": 1.849, "Al253": 2.196, "Al174": 2.268}, "bond_angles_degrees": [76.2, 91.8, 108.4, 115.0, 120.1, 129.0], "iao_charge": -0.88, "iao_charge_in_the_clean_stack": -0.9}, {"atom": "Al208", "bonds_angstrom": {"O225": 1.784, "O274": 1.785, "O190": 1.789, "O227": 1.791, "O264": 2.14}, "iao_charge": 1.34, "iao_charge_in_the_clean_stack": 1.37}], "new_bonds_angstrom": {"Al174–O251": 2.27, "O182–Al222": 1.96, "O196–Al243": 1.87, "Si199–N276": 1.76, "Al208–O227": 1.79, "Al208–O264": 2.14, "O216–N276": 1.31, "O217–Al222": 1.9, "Al232–O270": 2.01, "O251–Al253": 2.2, "Al271–N276": 1.96}, "broken_bonds_angstrom": {"Al178–O216": 3.46, "O183–Al234": 2.93, "Al184–O251": 2.48, "Al208–O216": 3.88, "O227–Al243": 3.35}, "largest_move_of_a_host_atom_angstrom": {"within 5 Å": 1.75, "beyond": 1.06}, "hirshfeld_spins": {"N276": 0.53, "O216": 0.31}, "hyperfine_couplings_MHz": [{"atom": "O216", "isotope": "O-17", "isotropic": -41.2, "principal_values": [-153.4, 13.6, 16.3]}, {"atom": "N276", "isotope": "N-14", "isotropic": 27.2, "principal_values": [-6.5, -5.5, 93.6]}, {"atom": "Al222", "isotope": "Al-27", "isotropic": 51.2, "principal_values": [46.7, 47.0, 60.0]}, {"atom": "Al271", "isotope": "Al-27", "isotropic": -26.5, "principal_values": [-27.3, -26.7, -25.3]}], "localised_orbitals": [{"eV": -0.82, "spin": "up", "filling": 1.0, "share_on_the_near_atoms": 0.89, "largest_shares": {"O216": 0.4, "N276": 0.27}}, {"eV": -0.49, "spin": "down", "filling": 1.0, "share_on_the_near_atoms": 0.91, "largest_shares": {"O216": 0.43, "N276": 0.26}}, {"eV": -0.42, "spin": "up", "filling": 1.0, "share_on_the_near_atoms": 0.97, "largest_shares": {"N276": 0.45, "O216": 0.35, "O197": 0.07}}, {"eV": 3.19, "spin": "down", "filling": 0.0, "share_on_the_near_atoms": 0.97, "largest_shares": {"N276": 0.52, "O216": 0.28}}], "included_correction_for_periodic_images_eV": 0.43, "near_atoms_angstrom": {"N276": [0.09, -0.09, 0.31], "O216": [-1.02, 0.53, 0.65], "Si199": [1.45, 0.99, 0.05], "Al271": [0.34, -2.0, -0.01], "O197": [1.73, 0.95, -1.5], "Al222": [-2.44, 0.41, -0.51], "O214": [1.15, -1.82, -1.53], "O217": [-1.72, -0.62, -1.93], "O266": [2.58, 0.03, 0.82], "O267": [-1.41, 1.77, -1.6], "O225": [1.41, 2.4, 0.77], "O202": [-0.64, -2.35, 1.57], "O240": [-1.24, -2.84, -0.83], "O263": [-3.04, -1.14, 0.36], "O274": [1.18, 1.03, 3.01], "Al234": [-2.14, -2.58, 0.74], "Al230": [2.44, -0.14, 2.74], "O219": [-3.27, 1.9, 0.38], "Al208": [1.6, 2.69, 2.52], "Al174": [4.31, -0.16, 0.44], "Al178": [-2.59, 3.55, 0.08], "Al232": [-4.73, -1.21, -0.39], "O190": [0.47, 4.04, 2.82], "O251": [4.2, 0.4, 2.63], "O185": [-2.43, 4.03, -1.66], "O241": [-1.42, 4.67, 1.03], "O227": [3.38, 2.91, 2.65], "O187": [-2.97, -4.07, 1.34], "O191": [2.6, 0.23, 4.69], "O264": [1.47, 2.75, 4.65], "O183": [-4.94, -2.89, -0.04], "Si169": [4.62, 2.01, 2.99], "O218": [-3.85, 4.57, 0.74], "Si173": [-4.68, -3.73, 1.29], "Al253": [5.47, -1.39, 2.61], "Al184": [4.32, 0.27, 5.1], "O207": [5.01, 1.85, 4.6], "O188": [5.53, -0.9, 4.38], "N10": [4.28, 0.17, 6.93]}}, "higher_forms_without_the_electronic_search": {"r²SCAN": [{"eV_higher": 0.62, "net_spin_moment_mu_B": 1, "new_bonds_angstrom": {"Al174–O197": 1.81, "Al176–O236": 2.01, "O182–Al222": 1.96, "O196–Al243": 1.87, "Si199–O274": 1.86, "Si199–N276": 1.76, "Al206–O249": 2.09, "Al208–O227": 1.76, "Al208–O264": 2.1, "O216–N276": 1.33, "O217–Al222": 1.9, "Al232–O270": 2.03, "O251–Al253": 2.26, "Al271–N276": 1.96}, "broken_bonds_angstrom": {"O171–Al174": 3.38, "Al174–O250": 2.87, "Al178–O216": 3.4, "O183–Al234": 2.89, "Al208–O216": 3.91, "Al220–O236": 2.98, "Al223–O233": 2.57, "O227–Al243": 3.37, "Al246–O260": 2.84, "O274–Si275": 2.8}}, {"eV_higher": 0.76, "net_spin_moment_mu_B": 1, "new_bonds_angstrom": {"Al174–O251": 2.13, "O182–Al222": 2.07, "Si199–N276": 1.87, "Al208–O227": 1.93, "Al208–O264": 2.19, "O216–N276": 1.36, "O217–Al222": 1.92, "Al222–N276": 2.1, "Al232–O270": 2.11, "O244–Al271": 2.01}, "broken_bonds_angstrom": {"O183–Al234": 2.87, "Al184–O251": 2.67, "Al208–O216": 3.0, "O216–Al222": 2.76}}, {"eV_higher": 0.93, "net_spin_moment_mu_B": 1, "new_bonds_angstrom": {"Al174–O251": 2.08, "O182–Al222": 2.05, "Si199–N276": 1.89, "Al208–O245": 2.08, "O216–N276": 1.39, "O217–Al222": 1.9, "Al222–N276": 2.17, "Al232–O270": 2.08, "O244–Al271": 2.01}, "broken_bonds_angstrom": {"O183–Al234": 2.9, "Al184–O251": 2.67, "O216–Al222": 2.88}}]}}, {"charge": "+1", "formation_energy_eV": {"HSE06": 4.04, "HISS": 3.88, "r²SCAN": 4.95}, "in_HSE06": {"net_spin_moment_mu_B": 0, "atoms": [{"atom": "N276", "bonds_angstrom": {"O216": 1.429, "Si199": 1.683, "Al271": 1.83}, "bond_angles_degrees": [115.0, 120.1, 124.4], "iao_charge": -0.71}, {"atom": "Al178", "bonds_angstrom": {"O218": 1.752, "O219": 1.78, "O241": 1.782, "O185": 1.84}, "bond_angles_degrees": [84.1, 102.4, 106.7, 107.2, 115.8, 131.3], "iao_charge": 1.43, "iao_charge_in_the_clean_stack": 1.35}, {"atom": "O216", "bonds_angstrom": {"N276": 1.429, "Al222": 1.762}, "bond_angles_degrees": [107.9], "iao_charge": -0.61, "iao_charge_in_the_clean_stack": -0.91}, {"atom": "O183", "bonds_angstrom": {"Si173": 1.597, "Al232": 1.738}, "bond_angles_degrees": [133.8], "iao_charge": -0.94, "iao_charge_in_the_clean_stack": -0.9}, {"atom": "Al234", "bonds_angstrom": {"O202": 1.725, "O263": 1.736, "O187": 1.808, "O240": 1.825}, "bond_angles_degrees": [90.9, 101.4, 106.5, 115.2, 116.2, 122.4], "iao_charge": 1.39, "iao_charge_in_the_clean_stack": 1.37}, {"atom": "Al208", "bonds_angstrom": {"O225": 1.765, "O274": 1.769, "O227": 1.78, "O190": 1.791, "O264": 2.239}, "iao_charge": 1.34, "iao_charge_in_the_clean_stack": 1.37}, {"atom": "Al223", "bonds_angstrom": {"O202": 1.726, "O254": 1.817, "O186": 1.821, "O236": 1.833}, "bond_angles_degrees": [87.0, 102.0, 102.7, 111.0, 124.1, 127.6], "iao_charge": 1.41, "iao_charge_in_the_clean_stack": 1.37}, {"atom": "O233", "bonds_angstrom": {"Si205": 1.61, "Al230": 1.725}, "bond_angles_degrees": [147.1], "iao_charge": -0.9, "iao_charge_in_the_clean_stack": -0.86}], "new_bonds_angstrom": {"Al176–O236": 2.03, "O182–Al222": 2.13, "O196–Al243": 1.88, "Si199–N276": 1.68, "Al206–O249": 2.03, "Al208–O227": 1.78, "Al208–O264": 2.24, "O216–N276": 1.43, "O217–Al222": 1.92, "Al232–O270": 2.02, "O251–Al253": 2.15, "Al271–N276": 1.83}, "broken_bonds_angstrom": {"Al178–O216": 3.39, "O183–Al234": 2.83, "Al208–O216": 3.85, "Al223–O233": 2.64, "O227–Al243": 3.42, "Al246–O260": 2.87}, "largest_move_of_a_host_atom_angstrom": {"within 5 Å": 1.72, "beyond": 1.06}, "localised_orbitals": [{"eV": 0.65, "spin": "both", "filling": 1.0, "share_on_the_near_atoms": 0.97, "largest_shares": {"O216": 0.59, "N276": 0.2}}, {"eV": 1.77, "spin": "both", "filling": 1.0, "share_on_the_near_atoms": 0.98, "largest_shares": {"N276": 0.5, "O216": 0.3}}], "included_correction_for_periodic_images_eV": 0.08, "near_atoms_angstrom": {"N276": [0.09, -0.09, 0.28], "O216": [-1.09, 0.52, 0.81], "Si199": [1.38, 0.96, 0.06], "Al271": [0.31, -1.89, 0.05], "Al222": [-2.36, 0.4, -0.41], "O197": [1.97, 1.02, -1.44], "O214": [1.23, -1.87, -1.44], "O217": [-1.76, -0.6, -1.93], "O267": [-1.37, 1.78, -1.58], "O266": [2.62, 0.08, 0.87], "O225": [1.36, 2.39, 0.77], "O202": [-0.74, -2.4, 1.56], "O240": [-1.29, -2.83, -0.87], "O263": [-3.09, -1.14, 0.34], "O274": [1.17, 1.05, 3.05], "Al234": [-2.21, -2.6, 0.69], "O254": [1.6, -2.96, 1.12], "Al230": [2.44, -0.09, 2.73], "O219": [-3.33, 1.89, 0.36], "Al208": [1.61, 2.67, 2.5], "Al223": [0.4, -3.39, 2.41], "Al178": [-2.57, 3.48, 0.08], "O233": [2.08, -1.63, 3.44], "O241": [-1.33, 4.36, 1.0], "Al232": [-4.75, -1.21, -0.42], "O185": [-2.43, 4.01, -1.67], "O190": [0.55, 4.07, 2.84], "O227": [3.37, 2.86, 2.73], "O187": [-3.01, -4.08, 1.34], "O186": [0.64, -3.33, 4.22], "O236": [-0.29, -5.07, 2.15], "O264": [1.44, 2.77, 4.73], "O183": [-4.93, -2.9, -0.05], "Si205": [2.03, -2.52, 4.78], "O218": [-3.66, 4.68, 0.75], "Si173": [-4.72, -3.77, 1.27]}}, "higher_forms_without_the_electronic_search": {"HSE06": [{"eV_higher": 0.32, "net_spin_moment_mu_B": 0, "new_bonds_angstrom": {"Al174–O251": 2.13, "Si199–N276": 1.79, "O216–N276": 1.54, "O217–Al222": 1.92, "Al222–N276": 1.94, "Al232–O270": 2.28, "O244–Al271": 2.02}, "broken_bonds_angstrom": {"O183–Al234": 2.89, "Al184–O251": 2.62, "O216–Al222": 2.64}}], "r²SCAN": [{"eV_higher": 0.87, "net_spin_moment_mu_B": 0, "new_bonds_angstrom": {"Si199–N276": 1.74, "Al222–N276": 1.97, "Al271–N276": 1.96}}, {"eV_higher": 1.06, "net_spin_moment_mu_B": 0, "new_bonds_angstrom": {"Al174–O251": 2.25, "Si199–O214": 1.94, "Si199–N276": 1.67, "Al222–N276": 1.89, "O225–N276": 1.64, "O244–Al271": 1.93}, "broken_bonds_angstrom": {"O171–Al174": 2.73, "Al184–O251": 2.65}}]}}, {"charge": "0", "formation_energy_eV": {"HSE06": 4.55, "HISS": 4.67, "r²SCAN": 4.59}, "in_HSE06": {"net_spin_moment_mu_B": 1, "atoms": [{"atom": "N276", "bonds_angstrom": {"Si199": 1.748, "Al271": 1.865, "Al222": 1.941}, "bond_angles_degrees": [113.4, 119.7, 126.5], "iao_charge": -0.75}, {"atom": "Al174", "bonds_angstrom": {"O270": 1.703, "O266": 1.86, "O171": 1.949, "O196": 1.982, "O214": 2.07}, "iao_charge": 1.34, "iao_charge_in_the_clean_stack": 1.35}, {"atom": "O211", "bonds_angstrom": {"Si215": 1.581, "Al261": 1.729}, "bond_angles_degrees": [136.7], "iao_charge": -0.92, "iao_charge_in_the_clean_stack": -0.88}, {"atom": "O250", "bonds_angstrom": {"Al232": 1.791, "Al253": 1.815, "Al261": 1.823}, "bond_angles_degrees": [100.0, 121.5, 138.4], "iao_charge": -0.91, "iao_charge_in_the_clean_stack": -0.87}, {"atom": "Al246", "bonds_angstrom": {"O226": 1.731, "O218": 1.738, "O193": 1.809, "O203": 1.822}, "bond_angles_degrees": [94.5, 99.4, 104.5, 106.5, 110.0, 138.4], "iao_charge": 1.37, "iao_charge_in_the_clean_stack": 1.35}, {"atom": "O260", "bonds_angstrom": {"Si215": 1.591, "Al243": 1.752}, "bond_angles_degrees": [137.8], "iao_charge": -0.91, "iao_charge_in_the_clean_stack": -0.86}, {"atom": "O254", "bonds_angstrom": {"Si179": 1.59, "Al223": 1.716}, "bond_angles_degrees": [144.9], "iao_charge": -0.94, "iao_charge_in_the_clean_stack": -0.88}, {"atom": "Al271", "bonds_angstrom": {"O214": 1.768, "O202": 1.823, "O240": 1.85, "N276": 1.865}, "bond_angles_degrees": [85.8, 97.0, 105.7, 112.6, 126.3, 130.5], "iao_charge": 1.35, "iao_charge_in_the_clean_stack": 1.37}], "new_bonds_angstrom": {"Al174–O196": 1.98, "Al174–O214": 2.07, "Si199–N276": 1.75, "Al206–O249": 2.07, "Al222–N276": 1.94, "Al231–O256": 2.1, "Al271–N276": 1.87}, "broken_bonds_angstrom": {"Al174–O211": 4.27, "Al174–O250": 3.74, "Al246–O260": 2.66, "O254–Al271": 3.08}, "largest_move_of_a_host_atom_angstrom": {"within 5 Å": 1.77, "beyond": 0.58}, "hirshfeld_spins": {"N276": 0.73}, "hyperfine_couplings_MHz": [{"atom": "N276", "isotope": "N-14", "isotropic": 24.4, "principal_values": [-15.8, -15.5, 104.4]}, {"atom": "Al271", "isotope": "Al-27", "isotropic": -40.4, "principal_values": [-41.8, -40.9, -38.5]}, {"atom": "Si199", "isotope": "Si-29", "isotropic": 31.9, "principal_values": [31.5, 31.9, 32.2]}, {"atom": "O267", "isotope": "O-17", "isotropic": -20.1, "principal_values": [-31.1, -14.6, -14.5]}], "localised_orbitals": [{"eV": 2.32, "spin": "down", "filling": 0.0, "share_on_the_near_atoms": 0.97, "largest_shares": {"N276": 0.71}}], "included_correction_for_periodic_images_eV": -0.01, "near_atoms_angstrom": {"N276": [0.0, 0.0, 0.0], "Si199": [1.57, 0.76, -0.06], "Al271": [0.06, -1.84, -0.3], "Al222": [-1.72, 0.9, 0.15], "O267": [-1.23, 1.59, -1.56], "O266": [2.38, -0.39, 0.85], "O263": [-2.5, -0.68, 0.54], "O197": [2.01, 0.74, -1.57], "O202": [-0.49, -2.35, 1.36], "O216": [-1.07, 2.35, 1.04], "O217": [-1.52, -0.86, -2.17], "O225": [1.64, 2.17, 0.67], "O214": [1.58, -2.14, -1.15], "Al208": [0.46, 2.42, 1.95], "O240": [-1.33, -2.89, -0.93], "O274": [1.0, 1.1, 2.97], "Al234": [-2.17, -2.48, 0.69], "Al174": [3.28, -1.74, -0.05], "Al223": [0.58, -3.11, 2.58], "O254": [1.92, -3.46, 1.56], "Al232": [-4.21, -0.81, -0.04], "O270": [4.41, -1.14, -1.18], "O171": [4.09, -2.13, 1.68], "O196": [3.71, -3.68, -0.13], "Al261": [-4.87, 1.59, 1.19], "O250": [-5.11, -0.21, 1.39], "Si179": [3.48, -3.72, 1.51], "O211": [5.18, 2.07, 0.34], "Si215": [4.74, 3.28, -0.58], "O218": [-3.62, 4.67, 0.8], "Al243": [3.21, 4.84, 1.65], "O260": [4.19, 4.53, 0.23], "Al253": [5.5, -1.34, 2.51], "O203": [-3.38, -5.38, -1.62], "O193": [-5.36, 3.94, -1.33], "O226": [-5.05, -4.93, 0.72], "Al246": [-4.8, 5.32, -0.3]}}, "change of HSE06's formation energy in a cell of twice the area, eV": -0.1, "higher_forms_without_the_electronic_search": {"r²SCAN": [{"eV_higher": 0.32, "net_spin_moment_mu_B": 1, "new_bonds_angstrom": {"Si199–N276": 1.75, "Al222–N276": 1.96, "Al271–N276": 1.96}}, {"eV_higher": 1.32, "net_spin_moment_mu_B": 1, "new_bonds_angstrom": {"O191–Si205": 1.9, "Si199–N276": 1.7, "Al222–N276": 1.86, "O244–Al271": 2.02}, "broken_bonds_angstrom": {"O239–Si269": 2.54}}, {"eV_higher": 1.86, "net_spin_moment_mu_B": 1, "new_bonds_angstrom": {"O191–Si205": 1.89, "Si199–N276": 1.74, "Al230–N276": 2.05, "Al271–N276": 1.92}, "broken_bonds_angstrom": {"O171–Al174": 2.81, "O191–Al230": 2.65, "O239–Si269": 2.55}}]}}, {"charge": "−1", "formation_energy_eV": {"HSE06": 6.16, "HISS": 6.73, "r²SCAN": 5.71}, "in_HSE06": {"net_spin_moment_mu_B": 0, "atoms": [{"atom": "N276", "bonds_angstrom": {"Si199": 1.663, "Al271": 1.777, "Al222": 1.827}, "bond_angles_degrees": [112.6, 119.3, 126.6], "iao_charge": -1.2}, {"atom": "Al174", "bonds_angstrom": {"O270": 1.702, "O266": 1.821, "O171": 1.968, "O196": 2.005, "O214": 2.059}, "iao_charge": 1.34, "iao_charge_in_the_clean_stack": 1.35}, {"atom": "O211", "bonds_angstrom": {"Si215": 1.58, "Al261": 1.734}, "bond_angles_degrees": [136.9], "iao_charge": -0.92, "iao_charge_in_the_clean_stack": -0.88}, {"atom": "O250", "bonds_angstrom": {"Al232": 1.801, "Al253": 1.81, "Al261": 1.825}, "bond_angles_degrees": [99.0, 121.5, 139.4], "iao_charge": -0.91, "iao_charge_in_the_clean_stack": -0.87}, {"atom": "Al246", "bonds_angstrom": {"O226": 1.73, "O218": 1.737, "O193": 1.804, "O203": 1.82}, "bond_angles_degrees": [94.7, 100.2, 105.1, 106.2, 109.1, 138.2], "iao_charge": 1.37, "iao_charge_in_the_clean_stack": 1.35}, {"atom": "O260", "bonds_angstrom": {"Si215": 1.59, "Al243": 1.751}, "bond_angles_degrees": [137.5], "iao_charge": -0.91, "iao_charge_in_the_clean_stack": -0.86}, {"atom": "O254", "bonds_angstrom": {"Si179": 1.586, "Al223": 1.712}, "bond_angles_degrees": [146.9], "iao_charge": -0.94, "iao_charge_in_the_clean_stack": -0.88}, {"atom": "Al271", "bonds_angstrom": {"N276": 1.777, "O214": 1.797, "O202": 1.834, "O240": 1.906}, "bond_angles_degrees": [83.6, 102.6, 106.8, 108.9, 126.1, 129.5], "iao_charge": 1.32, "iao_charge_in_the_clean_stack": 1.37}], "new_bonds_angstrom": {"Al174–O196": 2.01, "Al174–O214": 2.06, "Si199–N276": 1.66, "Al206–O249": 2.04, "Al222–N276": 1.83, "Al231–O256": 2.08, "Al271–N276": 1.78}, "broken_bonds_angstrom": {"Al174–O211": 4.25, "Al174–O250": 3.71, "Al246–O260": 2.66, "O254–Al271": 3.09}, "largest_move_of_a_host_atom_angstrom": {"within 5 Å": 1.75, "beyond": 0.59}, "localised_orbitals": [{"eV": -0.52, "spin": "both", "filling": 1.0, "share_on_the_near_atoms": 0.48, "largest_shares": {"N276": 0.2, "O182": 0.07, "O225": 0.05, "O216": 0.05}}, {"eV": 1.02, "spin": "both", "filling": 1.0, "share_on_the_near_atoms": 0.97, "largest_shares": {"N276": 0.68}}], "included_correction_for_periodic_images_eV": 0.14, "near_atoms_angstrom": {"N276": [0.03, -0.01, 0.08], "Si199": [1.52, 0.72, -0.07], "Al271": [0.09, -1.76, -0.2], "Al222": [-1.59, 0.83, 0.14], "O267": [-1.28, 1.63, -1.58], "O266": [2.47, -0.38, 0.84], "O263": [-2.51, -0.7, 0.53], "O197": [2.11, 0.74, -1.55], "O216": [-1.06, 2.36, 1.02], "O225": [1.67, 2.15, 0.67], "O202": [-0.52, -2.45, 1.39], "O214": [1.59, -2.15, -1.11], "O217": [-1.68, -0.82, -2.25], "Al208": [0.46, 2.38, 1.91], "O240": [-1.3, -2.83, -0.95], "O274": [1.04, 1.12, 3.01], "Al234": [-2.17, -2.5, 0.67], "Al174": [3.31, -1.73, -0.05], "Al223": [0.57, -3.15, 2.58], "Al232": [-4.2, -0.8, -0.05], "O254": [1.92, -3.49, 1.59], "O270": [4.45, -1.2, -1.19], "O171": [4.11, -2.17, 1.69], "O196": [3.7, -3.7, -0.12], "Al261": [-4.86, 1.57, 1.19], "O250": [-5.11, -0.23, 1.4], "Si179": [3.49, -3.74, 1.51], "O211": [5.17, 2.06, 0.36], "Si215": [4.73, 3.26, -0.57], "O218": [-3.63, 4.64, 0.8], "Al243": [3.2, 4.82, 1.65], "O260": [4.18, 4.52, 0.22], "Al253": [5.52, -1.38, 2.51], "O203": [-3.4, -5.39, -1.62], "O193": [-5.37, 3.92, -1.32], "O226": [-5.06, -4.95, 0.7], "Al246": [-4.81, 5.29, -0.3]}}, "change of HSE06's formation energy in a cell of twice the area, eV": -0.1, "higher_forms_without_the_electronic_search": {"r²SCAN": [{"eV_higher": 0.37, "net_spin_moment_mu_B": 0, "new_bonds_angstrom": {"O191–Si205": 1.87, "O198–Al246": 2.14, "Si199–N276": 1.7, "Al222–N276": 1.86, "Al230–N276": 2.3, "Al231–O256": 2.18, "Al271–N276": 1.87}, "broken_bonds_angstrom": {"O154–Al235": 2.86, "O171–Al174": 2.9, "O191–Al230": 2.59, "O219–Al222": 2.77, "O239–Si269": 2.47, "O240–Al271": 2.92, "Al246–O260": 2.38}}, {"eV_higher": 0.44, "net_spin_moment_mu_B": 0, "new_bonds_angstrom": {"O191–Si205": 1.92, "Si199–N276": 1.67, "Al206–O249": 2.1, "Al222–N276": 1.81, "Al271–N276": 1.87}, "broken_bonds_angstrom": {"O171–Al174": 2.74, "O191–Al230": 2.41, "O219–Al222": 2.68, "O239–Si269": 2.5, "Al246–O260": 2.71}}]}}], "to_add_to_HSE06's_formation_energies_eV": {"with N from GaN that is in equilibrium with the element Ga": 1.12}, "agreement_of_the_functionals": {"formation_energies_of_one_sign": "7 of 7"}, "run_times": ["r²SCAN relaxation in our DFT code (275 atoms): 123 s on 16 vCPUs (AMD EPYC).", "search of the defect's forms with the learned potential PET-MAD, 2 runs (275 atoms): 310 to 404 s each on 16 vCPUs (AMD EPYC, Intel Xeon).", "r²SCAN single point with a search for lower states in our DFT code (275 atoms): 134 s on 16 vCPUs (AMD EPYC).", "r²SCAN rough single points on the proposed forms in our DFT code, 4 runs (275 atoms): 101 to 375 s each on 16 vCPUs (AMD EPYC 9755, Intel Xeon Platinum 8259CL, Intel Xeon Platinum 8375C, Intel Xeon Platinum 8488C).", "r²SCAN relaxation in our DFT code, 46 runs (275 atoms): 12 to 36 s each on one H100.", "relaxations with a learned potential, and not DFT, 8 runs (275 atoms): 9 to 21 s each on one shared H100.", "r²SCAN single point with a search for lower states in our DFT code, 11 runs (275 atoms): 13 to 36 s each on one H100.", "HSE06 relaxation in our DFT code (275 atoms): 426 s on 16 vCPUs (AMD EPYC).", "HSE06 single point with a search for lower states in our DFT code (275 atoms): 43 s on one H200.", "HSE06 relaxation in our DFT code, 16 runs (275 to 550 atoms): 19 to 129 s each on one H100.", "HSE06 single point with a search for lower states in our DFT code, 15 runs (275 atoms): 41 to 174 s each on one H100.", "HISS single point with a search for lower states in our DFT code, 8 runs (275 atoms): 56 to 167 s each on one H100.", "TASK single point with a search for lower states in our DFT code, 7 runs (275 atoms): 14 to 35 s each on one H100.", "TASK single point with a search for lower states in our DFT code (275 atoms): 131 s on 16 vCPUs (AMD EPYC).", "HSE06 relaxation in our DFT code (550 atoms): 34 s on one H200."]}